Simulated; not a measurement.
{"formula": "Ba(O2)2", "space_group": "C2/c", "property": "band gap", "method": {"name": "HSE06, without phonons or spin–orbit coupling", "program": "The DFT code for HSE06 without symmetry, with its own PAW data, and the DFT code for the rest", "known_error": "We have no test on such magnets, and in our tests on 44 magnetic insulators of 3d metals HSE06 missed the measured gap by 0.7 eV on average."}, "notes": ["The least direct gap is taken within one spin.", "Coordinates of k are in the reciprocal axes of the conventional cell.", "The remaining notes are on the crystal's structure and ground state.", "r²SCAN can give a metal moments that are too large, or that the real one lacks, and can choose the wrong order."], "caution": "The crystal's structure or ground state is in some doubt; see the notes after the results.", "structure": {"cell": {"a": 5.11, "b": 8.391, "c": 6.743, "beta": 91.84}, "sites": [["Ba", "4e", 0, 0.149, 0.25], ["O", "8f", 0.0636, 0.1685, 0.6617], ["O", "8f", 0.0909, 0.4587, 0.042]], "relaxed_in": "r²SCAN", "starting_structure": "a calculated one from the Alexandria database"}, "values": {"band_gap_eV": 0.55, "gap_type": "indirect", "valence_top_at": "zone-boundary point k = (0, 1, 0)", "conduction_bottom_at": "zone-boundary point k = (0.5, 0.5, 0)", "least_direct_gap_eV": 0.61, "least_direct_gap_at": "zone-boundary point k = (0.5, 0.5, 0)", "sizes_of_the_largest_moments_within_atomic_spheres_μB": {"O": 0.34}}, "ground_state": {"method": "r²SCAN", "program": "dft", "energy_above_hull_meV_per_atom": 58, "band_gap_eV": 0.0, "magnetic_order": "ferromagnetic", "kind_of_order_is_decided_in_this_method": false}, "notes_on_the_results": {"notes": ["Both edges belong to the minority spin.", "HSE06 was run without symmetry, from five starts, in each of which it was first converged with the atoms moved at random by about 0.03 Å in each coordinate.", "All five reached the state that is given.", "That state lies 8.2 meV per atom below the one that HSE06 reaches from the usual start, with symmetry, on the same structure.", "Further starts, or a larger cell, might reach a lower state.", "The structure wasn't relaxed in HSE06's state, and any distortion would change the gap.", "If that state has less symmetry than the structure, an edge may lie at only some of the k-points that the structure makes equivalent.", "The structure was relaxed as a metal's, since r²SCAN leaves it no gap.", "The remaining notes are on the crystal's structure and ground state.", "The magnetic order is undecided, since the lowest states are too close to rank with confidence.", "The crystal's O₂ or O₃ groups have unpaired electrons, which r²SCAN spreads into a band. The superoxides of K, Rb and Cs are really insulators (Kováčik et al., 2012, arXiv:1206.1423), and this crystal may well be one too."]}, "run_times": {"this_property": ["HSE06 single point with band energies, 2 runs (10 atoms, 144 k-points, spin-polarised): 10 min (bands at 11 k-points) and 11 min (bands at 5 k-points) on 16 vCPUs.", "HSE06 single point with band energies (10 atoms, 144 k-points, spin-polarised, from the usual start, bands at 16 k-points): 2.1 min on 16 vCPUs (Intel Xeon).", "HSE06 search for a lower state (10 atoms, 144 k-points, spin-polarised, without symmetry, with all 5 starts and their SCFs on moved atoms, bands at 33 k-points): 23 min on 16 vCPUs (Intel Xeon).", "Together these used 12 vCPU-hours."]}}